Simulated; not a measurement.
{"formula": "K3Ge(OH)S3·H2O", "space_group": "P-1", "property": "effective masses", "method": {"name": "r²SCAN without spin–orbit coupling or phonons, as the bare bands' conductivity masses, averaged over each edge's carriers at 300 K", "program": "The DFT code and BoltzTraP2 26.3.1", "known_error": "We have no test on bands as narrow as its holes', whose masses depend strongly on the functional, and whose real carriers often hop as small polarons, while in our tests the electrons' masses of 12 semiconductors were 8% off HSE06's."}, "notes": ["A carrier's mass is the harmonic mean over directions.", "The distance to the next band is the least at one k-point, among the states within 0.1 eV of the edge.", "Values are capped at 50 mₑ. A heavier mass is only rough, and the interpolation's noise can make it far too light.", "Coordinates of k are in the reciprocal axes of the conventional cell.", "The remaining notes are on the crystal's structure and ground state.", "The gap in r²SCAN is typically 20 to 30% too narrow, by our tests."], "values": {"electron_mass_mₑ": 0.48, "electron_masses_by_direction_mₑ": {"at 3° from c": 0.41, "at 5° from b": 0.47, "at 5° from the normal to the bc plane": 0.58}, "electron_density_of_states_mass_mₑ": 0.46, "effective_density_of_conduction_states_at_300_K_per_cm3": 7.9e+18, "conduction_bottom_at": "Γ", "distance_to_the_next_conduction_band_eV": 0.73, "hole_mass_mₑ": 7.8, "hole_masses_by_direction_mₑ": {"at 10° from [011]": 4.2, "at 26° from [01−1]": 7.4, "at 4° from the normal to the bc plane": "over 50"}, "hole_density_of_states_mass_mₑ": 9.0, "effective_density_of_valence_states_at_300_K_per_cm3": 6.7e+20, "valence_top_at": "zone-boundary point k = (0, 0.5, 0)", "distance_to_the_next_valence_band_eV": 0.04}, "structure": {"cell": {"a": 6.683, "b": 7.471, "c": 10.013, "alpha": 87.54, "beta": 82.14, "gamma": 69.63}, "sites": [["K", "2i", 0.1111, 0.3785, 0.2272], ["K", "2i", 0.2524, 0.7367, 0.4432], ["K", "2i", 0.2597, 0.8573, 0.0594], ["Ge", "2i", 0.3062, 0.1111, 0.7253], ["O", "2i", 0.3997, 0.0032, 0.2915], ["O", "2i", 0.4577, 0.5071, 0.2101], ["H", "2i", 0.3556, 0.0796, 0.3751], ["H", "2i", 0.4365, 0.4328, 0.8279], ["H", "2i", 0.4462, 0.6199, 0.7652], ["S", "2i", 0.1645, 0.8863, 0.7432], ["S", "2i", 0.2293, 0.2967, 0.5506], ["S", "2i", 0.2292, 0.271, 0.9148]], "relaxed_in": "r²SCAN", "starting_structure": "a calculated one from the Materials Project"}, "ground_state": {"method": "r²SCAN", "program": "dft", "energy_above_hull_meV_per_atom": 0, "magnetic_order": "none"}, "notes_on_the_results": {"notes": ["Holes, whose edge lies at the zone-boundary point k = (0, 0.5, 0): 4.20 mₑ at 10° from [011], 7.37 at 26° from [01−1] and 86 at 4° from the normal to the bc plane, with a harmonic mean of 7.79. Their density-of-states mass, with all bands and valleys, is 8.96 mₑ. At the edge's own wavevector, the next band lies 0.18 eV lower. Among the states within 0.1 eV of the edge, that vertical distance falls to about 0.04 eV."]}, "run_times": {"this_property": ["r²SCAN single point with band energies, 5 runs (24 atoms, 24 k-points): from 12 s (bands at 62 k-points) to 32 s (bands at 320 k-points) on 16 vCPUs (AMD EPYC), summing to 1.7 min.", "r²SCAN single point with band energies (24 atoms, 24 k-points, bands at 1 k-point): 13 s on 4 vCPUs (AMD EPYC).", "BoltzTraP2, band interpolation and Boltzmann transport (24 atoms, 8 bands, 493 irreducible k-points): 7 s on 4 vCPUs (AMD EPYC).", "Together these used 29 vCPU-minutes."]}}